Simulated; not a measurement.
{"formula": "Sr2Bi3", "space_group": "Pnna", "property": "orbital make-up of the electronic states", "method": {"name": "r²SCAN+rVV10, with Löwdin's projections of the states", "program": "our DFT code", "known_error": "In our tests on 61 crystals, our DFT code and VASP agreed within 0.05 eV on a centre and 1 point on a share nine times in ten, but another choice of orbitals often changes a share by 10 to 60% of itself, and typically moves a centre by 0.1 eV, or by 0.3 for an early metal's d and 0.7 for a metal's p."}, "notes": ["Our DFT code projects the states on free atoms' orbitals, made orthogonal by Löwdin's method, and our own script averages over energy, so counts and shares are approximate.", "A shell's centre is the mean energy of the middle 80% of its filled states, over all its element's atoms, and its marks are the means around their 10% and 90% points. Its count includes its share of the bonds, so a formally empty shell has one too.", "Energies are from the Fermi level, and states are counted down to −17 eV. A shell may have gaps between its marks, so its centre is a mean and needn't be a level. Weight in a distant band can pull a mark far out, and the centre too.", "Densities of states are of both spins, and are converged to about 5%, except beside narrow peaks and in dips. Those at the Fermi level are averaged over about 0.1 eV, so beside a steep edge they take in its tail.", "The rest of the states lies in shells that aren't named, such as most elements' outer s, or in no orbital, as between the atoms. Most metals' empty p shells aren't projected on, so their neighbours' counts and shares take in part of that weight.", "The empty d shell of Sr is projected on for the shares, and not for the counts.", "The d shell of Sr is wide enough to take in part of the neighbours' states, so its weight at the Fermi level can be too high.", "These states are calculated without spin–orbit coupling, which would split Bi 6p."], "structure": {"cell": {"a": 15.586, "b": 6.802, "c": 6.612}, "sites": [["Sr", "4c", 0.25, 0, 0.06], ["Sr", "4d", 0.0005, 0.25, 0.25], ["Bi", "4d", 0.4278, 0.25, 0.25], ["Bi", "8e", 0.1547, 0.0623, 0.5787]], "relaxed_in": "r²SCAN+rVV10", "starting_structure": "a measured one from the Crystallography Open Database"}, "values": {"filled_shells": {"Bi 6s": {"electrons_per_atom": 1.9, "centre_eV": -10.6, "lower_mark_eV": -11.9, "upper_mark_eV": -7.8}, "Bi 6p": {"electrons_per_atom": 3.9, "centre_eV": -2.09, "lower_mark_eV": -4.1, "upper_mark_eV": -0.7}}, "states_at_the_fermi_level_per_eV_per_atom": 0.26, "mean_states_per_eV_per_atom_in_ranges_from_the_fermi_level": {"−1.5 to 0 eV": 0.64, "−0.3 to 0 eV": 0.26, "0 to 0.3 eV": 0.25, "0 to 1.5 eV": 0.31}, "shares_at_the_fermi_level_percent": {"Bi 6p": 71, "Sr 4d": 18, "Bi 6s": 6, "the rest": 5}, "states_at_the_fermi_level_per_eV_per_atom_of_its_element": {"Sr 4d": 0.12, "Bi 6s": 0.025, "Bi 6p": 0.31}}, "ground_state": {"method": "r²SCAN+rVV10", "program": "our DFT code", "energy_above_hull_meV_per_atom": 0, "magnetic_order": "none"}, "notes_on_the_results": {"notes": ["Within 1.5 eV of the Fermi level the density of states, per eV and atom and averaged over about 0.1 eV, is highest (0.95) at the lower end of that range. Within 1.5 eV of the Fermi level it is lowest (0.15) at +0.80 eV.", "The remaining notes are on the crystal's structure and ground state.", "An estimate puts this formula's other structure higher. It rests on a stored DFT result in our DFT code's r²SCAN, shifted by a fit to the scale of our DFT code's r²SCAN+rVV10. Only the shift depends on a structure that a learned potential relaxed."]}, "run_times": {"this_property": ["Our DFT code, r²SCAN+rVV10 single point with density of states, 2 runs (20 atoms, 90 k-points, 500-point k-mesh for the density of states): 76 s to 2.2 min each on 16 vCPUs.", "Of these, the runs added for the analysis of the shells (methods run: r²SCAN+rVV10) used 35 vCPU-minutes.", "Of these, the runs added for the analysis of the Fermi level (methods run: r²SCAN+rVV10) used 20 vCPU-minutes.", "A calculation may also rest on runs that weren't added for it."]}}